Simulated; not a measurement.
{"formula": "SrCaYBiO6", "space_group": "P-1", "property": "lattice thermal conductivity", "of": {"temperature_K": 600}, "method": {"name": "the phonons' Boltzmann equation with three-phonon, four-phonon and isotope scattering, and wave-like tunnelling between branches, on forces from r²SCAN", "program": "The DFT code, phono3py 4.13 and FourPhonon 1.3, with our own scripts for the force constants", "known_error": "In our tests near 300 K, some in PBEsol, crystals that were too anharmonic for this method or had imaginary modes came out at 0.3 to 4 times the measured value."}, "notes": ["Sr and Ca are ordered here on sites with like surroundings, over which a real sample may mix them at random. The conductivity is the ordered model's. Scattering by disorder is left out, so the disordered alloy's may be several times lower, above all where it mixes unlike masses.", "An element's sites are numbered in the order in which the structure lists them.", "Wavevectors q are in the reciprocal axes of the conventional cell.", "The vibrations are calculated without spin–orbit coupling, which can shift them with such heavy atoms.", "The remaining notes are on the crystal's structure and ground state.", "The gap in r²SCAN is typically 20 to 30% too narrow, by our tests."], "caution": "Some of these results are doubtful; see the notes after them.", "values": {"conductivity_W_per_m_K": null}, "structure": {"cell": {"a": 5.788, "b": 5.964, "c": 8.309, "alpha": 90.01, "beta": 89.86, "gamma": 89.89}, "sites": [["Sr", "2i", 0.0106, 0.5501, 0.2491], ["Ca", "2i", 0.4864, 0.0485, 0.2502], ["Y", "1a", 0, 0, 0], ["Y", "1h", 0.5, 0.5, 0.5], ["Bi", "1b", 0, 0, 0.5], ["Bi", "1e", 0.5, 0.5, 0], ["O", "2i", 0.1164, 0.0294, 0.7406], ["O", "2i", 0.1903, 0.2895, 0.4474], ["O", "2i", 0.2052, 0.3071, 0.045], ["O", "2i", 0.294, 0.8091, 0.4384], ["O", "2i", 0.3154, 0.7948, 0.063], ["O", "2i", 0.4062, 0.5585, 0.7589]], "relaxed_in": "r²SCAN", "starting_structure": "a calculated one from the Materials Project"}, "ground_state": {"method": "r²SCAN", "program": "dft", "energy_above_hull_meV_per_atom": 3, "magnetic_order": "none"}, "notes_on_the_results": {"notes": ["The conductivity isn't settled, since at 600 K the calculated widths of its phonons are on average 10.8% of their frequencies, and we trust this perturbation theory only up to 8%. Without four-phonon scattering, whose calculated rates are unsure once they are so high, the mean width would be 6.0%. The fitted force constants give no imaginary phonon.", "The solution itself came to 1.41 W/(m K), as a mean over directions. That and the figures below may be far off, and count as no values. In our tests, crystals that were too anharmonic mostly came out at 0.4 to 0.9 times their measured conductivities, but CuI at 4 times. The force constants were fitted to the forces in 142 randomly displaced supercells, with Born charges found by perturbation theory with r²SCAN.", "By direction, the solution came to 1.46 W/(m K) along a, 1.30 along b and 1.46 along c, and its principal values are 1.28, 1.44 and 1.49. The lowest lies 14° from b.", "The heat capacity is 2.74 MJ/(m³ K). In displacements as large as classical thermal motion's, the cubic forces are 23% of the harmonic ones. The strongest bonds set that figure, which says little of a loosely held atom. Over all the modes, most of which carry little heat, the phonons' widths are on average 10.8% of their frequencies, and would be 6.0% without four-phonon scattering. Four-phonon collisions make 30% of the scattering of those that carry the heat.", "Half of the heat is carried by phonons below 49 cm⁻¹, and nine tenths below 245, in a spectrum that reaches 666 and whose widest gap runs from 438 to 477. Half is carried by free paths of over 13 nm, in modes that hold 0.30% of the heat capacity. Half is carried by phonons that are faster than 3.0 km/s, and half by those that live longer than 3.0 ps. These medians follow whichever modes still carry the heat, so more scattering can raise them.", "By frequency, in steps of 50 cm⁻¹ from zero, the shares of the heat are 50, 26, 6, 4, 4, 3, 2 and 1%, with 4% above 400. By branch, counted from the lowest at each wavevector, the first 6 carry 26, 22, 25, 1, 1 and 1%, and the other 54 together 24%.", "These are the 8 modes with the largest shares of the heat on this mesh of 315 wavevectors, each with its number of equivalent wavevectors, its frequency, speed and lifetime, and their joint share: branch 3 at q = (1/9, 0, 0), ×2, 37 cm⁻¹, 5.7 km/s, 11 ps, 6.8%; branch 1 at q = (0, 0, 1/5), ×2, 25 cm⁻¹, 3.1 km/s, 19 ps, 4.7%; branch 1 at q = (1/9, 0, 0), ×2, 20 cm⁻¹, 3.1 km/s, 20 ps, 3.6%; branch 3 at q = (0, 0, 1/5), ×2, 48 cm⁻¹, 5.8 km/s, 3.9 ps, 3.3%; branch 3 at q = (0, 1/7, 0), ×2, 49 cm⁻¹, 5.9 km/s, 3.5 ps, 3.1%; branch 2 at q = (0, 1/7, 0), ×2, 28 cm⁻¹, 3.4 km/s, 9.3 ps, 2.7%; branch 2 at q = (0, 0, 1/5), ×2, 27 cm⁻¹, 3.3 km/s, 8.7 ps, 2.4%; branch 2 at q = (1/9, 0, 0), ×2, 23 cm⁻¹, 3.5 km/s, 9.4 ps, 2.1%. The modes nearest Γ also stand for the longer waves that the mesh misses, so their shares, and those of the lowest frequencies, depend on the mesh. The four-phonon rates are sampled at random, so the lifetime and share of a mode that is scattered mostly that way can be far off.", "It would be 32% higher without four-phonon scattering, the same with one isotope of each element, and the same by relaxation times, which treat every collision as resisting the flow. Tunnelling between modes gives 48% of it, or 0.68 W/(m K), which is left out of the shares of the heat above. Our own correction for the longest sound waves, which phono3py's mesh samples poorly, gives 10% of the conductivity. In grains of 100 nm, whose walls scatter every phonon, it is 1.29 W/(m K), or 91% as much. That includes 0.68 W/(m K) of tunnelling, which was calculated again with the walls' scattering added to the modes' widths. Of the heat in those grains, tunnelling aside, half is carried below 58 cm⁻¹ and nine tenths below 270, and the lowest three branches carry 68%. With tunnelling, the conductivity within such a grain is 1.32 W/(m K) along a, 1.21 along b and 1.33 along c. Tunnelling isn't calculated again for the mean values without four-phonon scattering and with one isotope of each element, but is held at 0.68 W/(m K).", "By the fitted force constants, the lowest optical mode at Γ is 74 cm⁻¹, with 39% of its kinetic energy on O (13% on O2 and 13% on O3), 38% on Bi (20% on Bi2 and 19% on Bi1) and 14% on Ca; and the lowest mode of the waves that double the cell, at q = (1/2, 1/2, 0), is 39 cm⁻¹, moving the atoms mostly along c, with 37% of its kinetic energy on Ca, 26% on O (11% on O5 and 11% on O4), 20% on Bi (13% on Bi2) and 11% on Y. Under 40 cm⁻¹ the fit can be off by tens of cm⁻¹, and can hide a weak instability. A mode can be low because its atoms are heavy, so these shares needn't show which atom is held most loosely.", "At 600 K its phonons are strongly damped. Heat then also shifts their frequencies, which is left out, and can change the value by a third or more.", "A separate calculation of its harmonic spectrum, by frozen waves, found no imaginary mode at its own wavevectors.", "The remaining notes are on the crystal's structure and ground state.", "Learned potentials relaxed some other structures of this formula and put them higher, and DFT didn't calculate them, so one may still be lower."]}, "run_times": {"this_property": ["Drawing of randomly displaced supercells: 4 s on 4 vCPUs (Intel Xeon).", "r²SCAN single point, 116 runs: from 5 s (60 atoms, 6 k-points) to 38 s (100 atoms, 6 k-points) on 16 vCPUs, summing to 23 min.", "r²SCAN single point, 30 runs: from 13 s to 51 s (both of those: 60 atoms, 4 k-points) on 4 vCPUs, summing to 15 min.", "r²SCAN DFPT permittivity and Born charges with their ground state (20 atoms, 60 k-points, further k-points of its own for the field's response): 30 s on 16 vCPUs (Intel Xeon).", "phono3py and FourPhonon, phonon Boltzmann transport with three-phonon scattering and randomly sampled four-phonon processes, after a fit of force constants to given forces (20 atoms, 315 three-phonon q-points): 12 min on 16 vCPUs (Intel Xeon).", "Together these used 10 vCPU-hours."]}}